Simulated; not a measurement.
{"formula": "PbTiO3", "space_group": "P4mm", "property": "a dopant's or impurity's charge states, levels and formation energy", "of": {"defect": "Ba on Ti's site"}, "series": ["Guests on Ti's site in PbTiO3 (P4mm)", "Ba on Ti's site in different crystals"], "results": {"r²SCAN": {"method": {"name": "r²SCAN supercell at one k-point, searched from several starting structures in PBEsol, corrected for its size, and set against HSE06's band edges, with the energies of the states that are stable or nearly so from a larger supercell of 115 atoms", "program": "VASP 6.6.1 for the supercells and the alignment of the band edges, and our DFT code for the host's permittivities, gap in HSE06 and competing phases, with our own scripts for the search, the relaxations and the size correction", "known_error": "As it's run here, against 16 measured levels of s and p elements on a site (12 in Si or Ge), this method was 0.09 eV off on average, or 7% of the gap (34% at worst), where guessing mid-gap is 31% off. That passed our mark. It gave no value for 2 more. The tests of the method as it's run here weren't blind: the calculation, and our rules for which values count, were refined after results on those cases had been seen, though nothing was fitted to them. Formation energies were checked only for 8 interstitial 3d metals in Si, and were 0.43 eV (16%) from measured ones on average, and mostly too low.", "formation_energies": "They are VASP's, all raised by 0.03 eV, which is our DFT code's difference from it on single points at a charge of −2, each with its own elements. That is because VASP's PAW files here are lighter."}, "values": {"host_band_gap_in_HSE06_eV": 3.06, "stable_charges": [0, -2], "further_charges_may_be_stable": true, "transition_levels": [{"charges": "0/-2", "above_valence_band_eV": 0.52, "below_conduction_band_eV": 2.54}], "formation_energy_with_fermi_level_at_valence_band_top_eV": {"0": 4.4, "-2": 5.44}, "formation_energy_with_fermi_level_in_mid_gap_eV": 2.39, "growth_for_these_energies": {"favours_the_defect": "most", "chemical_potentials_from_elements_at_0_K_eV": {"Ba": -5.7, "Ti": -8.05}, "in_equilibrium_with": ["O₂ gas at 1000 K and 1 bar", "solid PbO from the Materials Project", "solid BaTiO₃ from the Materials Project"]}}, "bader_charges": {"method": "Bader's partition of r²SCAN's density in our DFT code, on VASP's structures and spins, in units of e. They are usually much smaller than formal charges.", "by_the_cell's_charge": {"0": {"guest": 1.53, "atom_that_it_replaces": 2.28, "nearest_neighbours": [{"element": "O", "count": 5, "mean_charge": -1.14, "in_the_perfect_crystal": -1.25}]}, "−2": {"guest": 1.49, "atom_that_it_replaces": 2.28, "nearest_neighbours": [{"element": "O", "count": 5, "mean_charge": -1.26, "in_the_perfect_crystal": -1.25}]}}}, "second_code": {"method": "Our DFT code repeated the stable states in r²SCAN as single points on VASP's structures and spins, with its own PAW files and its own energies of the elements. It then searched each for a lower electronic state, with the spin free and the atoms held. The structures, the band edges, any change in a larger supercell and any hydrogen-like estimate are taken from the first calculation, so those aren't checked.", "levels_above_valence_band": {"(0/−2)": {"VASP_eV": 0.52, "dft_eV": 0.52, "difference_as_percent_of_the_gap": -0.1}}, "formation_energy_from_the_elements_in_mid_gap": {"VASP_eV": 4.71, "dft_eV": 4.74, "difference_as_percent": 0.5}, "search_by_charge": {"0": "It found no state more than 0.05 eV lower.", "−2": "It found no state more than 0.05 eV lower."}}}, "HSE06": {"method": {"name": "HSE06 supercell at one k-point, with the atoms relaxed from where r²SCAN left them after a search in PBEsol, and corrected for its size, with r²SCAN's changes of energy in a larger supercell of 115 atoms", "program": "Our DFT code, after the semilocal runs in VASP 6.6.1, with our own scripts for the search, the relaxations and the size correction", "known_error": "As it's run here, against 18 measured levels of s and p elements on a site (13 in Si or Ge), this method was 0.08 eV off on average, or 9% of the gap (36% at worst), and mostly too high, where guessing mid-gap is 32% off. That passed our mark. The tests of the method as it's run here weren't blind: the calculation, and our rules for which values count, were refined after results on those cases had been seen, though nothing was fitted to them."}, "values": {"host_band_gap_eV": 3.12, "stable_charges": [0, -2], "further_charges_may_be_stable": true, "transition_levels": [{"charges": "0/-2", "above_valence_band_eV": 0.6, "below_conduction_band_eV": 2.51}]}}, "DD-RSH-CAM": {"method": {"name": "DD-RSH-CAM supercell at one k-point, with the atoms relaxed from where r²SCAN left them after a search in PBEsol, and corrected for its size, with r²SCAN's changes of energy in a larger supercell of 115 atoms", "program": "Our DFT code, after the semilocal runs in VASP 6.6.1, with our own scripts for the search, the relaxations and the size correction", "known_error": "As it's run here, against 16 measured levels of s and p elements on a site (13 in Si or Ge), this method was 0.10 eV off on average, or 10% of the gap (42% at worst), and mostly too high, where guessing mid-gap is 31% off. That passed our mark. It gave no value for 2 more. The tests of the method as it's run here weren't blind: the calculation, and our rules for which values count, were refined after results on those cases had been seen, though nothing was fitted to them."}, "values": {"host_band_gap_eV": 3.86, "stable_charges": [0, -2], "further_charges_may_be_stable": true, "transition_levels": [{"charges": "0/-2", "above_valence_band_eV": 0.87, "below_conduction_band_eV": 2.99}]}}}, "formation_energy_from_the_elements_in_mid_gap": {"about": "The guest comes from its element at 0 K, and any atom that it replaces returns to its own, so no compound limits their chemical potentials. The Fermi level is in the middle of HSE06's gap, and each method has its own lowest charge there. The elements have r²SCAN's structures and magnetic orders in each method, but for weak moments and moves worth under 0.05 eV, and any change that r²SCAN found in a larger supercell is added in each. Unless it's noted otherwise, the r²SCAN and rev-vdW-DF2 values are VASP's, shifted by our DFT code's difference from it on single points in r²SCAN. The HSE06 value comes from the same code and supercells as its levels, with no dispersion forces. The rev-vdW-DF2 value comes from single points in VASP on r²SCAN's structures and spins, at each charge within 0.5 eV of the lowest in r²SCAN. HSE06's and rev-vdW-DF2's formation energies haven't been checked against measurements. HSE06's value rests on elemental Ti, and a hybrid is poorly suited to a metal with partly filled d bands.", "r²SCAN": {"program": "VASP, shifted towards our DFT code", "charge": -2, "energy_eV": 4.74}, "HSE06": {"program": "our DFT code", "charge": -2, "energy_eV": 4.9, "by_charge_with_fermi_level_at_valence_band_top_eV": {"0": 6.81, "−2": 8.01}}, "rev-vdW-DF2": {"program": "VASP, shifted towards our DFT code", "charge": -2, "energy_eV": 4.33}, "agreement": {"on_the_sign": "they agree", "spread_eV": 0.57, "spread_as_percent_of_the_mean_size": 12}}, "explaining_quantities": {"about": "These are for the first supercell, and the charges that came out stable, except those whose energy is only an estimate. Each functional relaxes from the last one's structure, and stops once it's predicted to gain under 8 meV more (16 in r²SCAN, after its first step), so distances may be a few hundredths of an Å off its own minimum, or still the last one's. One k-point can split bonds that should be equal, by as much as 6% for a soft centre in a narrow gap, and so a splitting of that size doesn't show a real distortion. A guest's move off its site may be false too. Orbitals are Kohn–Sham ones at the supercell's one k-point, which misses the band edges, and count from that functional's own valence-band top with no correction for the cell's charge, so they aren't transition levels. The nearest atoms needn't all be bonded.", "host_band_edges_on_r²SCAN's_structure_with_the_mean_potentials_aligned": {"r²SCAN": {"valence_band_top_eV": 0.0, "conduction_band_bottom_eV": 2.14}, "HSE06": {"valence_band_top_eV": -0.37, "conduction_band_bottom_eV": 2.69}}, "host_static_permittivity_in_r²SCAN_principal_values": [16.8, 52.2, 52.2], "r²SCAN": {"moments_and_shares": "within VASP's atomic spheres", "nearest_atoms_of_the_replaced_atom_Å": {"O": [1.76, 1.97, 1.97, 1.97, 1.97]}, "by_charge": {"0": {"nearest_atoms_Å": {"O": [2.48, 2.49, 2.49, 2.66]}, "guest_off_its_site_Å": 0.78, "largest_move_of_a_host_atom_Å": 1.86, "the_cell's_moment_μB": 0, "highest_filled_orbital": {"eV": -0.24, "percent_on_the_guest": 0}, "lowest_empty_orbital": {"eV": 2.35, "percent_on_the_guest": 0}}, "-2": {"nearest_atoms_Å": {"O": [2.37, 2.42, 2.43, 2.44, 2.45]}, "guest_off_its_site_Å": 0.31, "largest_move_of_a_host_atom_Å": 0.91, "the_cell's_moment_μB": 0, "highest_filled_orbital": {"eV": -0.48, "percent_on_the_guest": 0}, "lowest_empty_orbital": {"eV": 2.27, "percent_on_the_guest": 0}}}}, "HSE06": {"moments_and_shares": "Hirshfeld's and Voronoi's, in our DFT code", "nearest_atoms_of_the_replaced_atom_Å": {"O": [1.72, 1.98, 1.98, 1.98, 1.98]}, "by_charge": {"0": {"nearest_atoms_Å": {"O": [2.48, 2.49, 2.69]}, "guest_off_its_site_Å": 0.75, "largest_move_of_a_host_atom_Å": 1.9, "the_cell's_moment_μB": 0, "highest_filled_orbital": {"eV": -0.32, "percent_on_the_guest": 0}, "lowest_empty_orbital": {"eV": 3.35, "percent_on_the_guest": 0}}, "-2": {"nearest_atoms_Å": {"O": [2.34, 2.42, 2.43, 2.44, 2.45]}, "guest_off_its_site_Å": 0.32, "largest_move_of_a_host_atom_Å": 0.94, "the_cell's_moment_μB": 0, "highest_filled_orbital": {"eV": -0.54, "percent_on_the_guest": 0}, "lowest_empty_orbital": {"eV": 3.25, "percent_on_the_guest": 0}}}}, "DD-RSH-CAM": {"moments_and_shares": "Hirshfeld's and Voronoi's, in our DFT code", "nearest_atoms_of_the_replaced_atom_Å": {"O": [1.71, 1.98, 1.98, 1.98, 1.98]}, "by_charge": {"0": {"nearest_atoms_Å": {"O": [2.48, 2.48, 2.49, 2.7]}, "guest_off_its_site_Å": 0.72, "largest_move_of_a_host_atom_Å": 1.9, "the_cell's_moment_μB": 0, "highest_filled_orbital": {"eV": -0.36, "percent_on_the_guest": 0}, "lowest_empty_orbital": {"eV": 4.09, "percent_on_the_guest": 0}}, "-2": {"nearest_atoms_Å": {"O": [2.34, 2.43, 2.44, 2.44, 2.45]}, "guest_off_its_site_Å": 0.33, "largest_move_of_a_host_atom_Å": 0.96, "the_cell's_moment_μB": 0, "highest_filled_orbital": {"eV": -0.54, "percent_on_the_guest": 0}, "lowest_empty_orbital": {"eV": 3.98, "percent_on_the_guest": 0}}}}}, "structure": {"host": {"relaxed_in": "r²SCAN", "relaxed_by": "our DFT code", "cell": {"a": 3.842, "c": 4.483}, "sites": [["Pb", "1a", 0, 0, 0], ["Ti", "1b", 0.5, 0.5, 0.4515], ["O", "1b", 0.5, 0.5, 0.8398], ["O", "2c", 0.5, 0, 0.3487]], "starting_structure": "a measured one from the Crystallography Open Database"}, "defect_in_r²SCAN": {"supercell_vectors_Å": [[7.685, -3.842, 4.483], [3.842, 7.685, -4.483], [-3.842, 7.685, 4.483]], "the_16_nearest_atoms_from_the_guest_by_charge_Å": {"0": [["O", -2.07, 0.02, -1.35], ["O", 0.01, -2.1, -1.32], ["O", 0.03, 2.14, -1.27], ["O", 2.13, 0.04, -1.3], ["O", -0.06, 1.34, 2.29], ["Pb", -2.08, -2.05, 1.74], ["Pb", 2.15, -2.05, 1.68], ["Pb", 2.2, 2.16, 1.55], ["Pb", -2.22, 2.2, 1.47], ["O", 0.03, 0.01, -3.52], ["O", 0.09, -1.9, 3.15], ["O", 1.93, 0.01, 3.25], ["Ti", 0.02, -0.11, 3.78], ["Pb", 1.87, -1.78, -2.78], ["Pb", -1.82, 1.91, -2.75], ["Pb", 1.89, 1.89, -2.75]], "-2": [["O", 0.15, -0.01, 2.36], ["O", -2.13, 0.02, -1.14], ["O", 2.21, 0.01, -1.02], ["O", 0.06, -2.17, -1.11], ["O", 0.07, 2.19, -1.1], ["O", 0.15, 0.05, -3.07], ["Pb", -1.84, 1.89, 2.26], ["Pb", -1.86, -1.96, 2.26], ["Pb", 1.92, -1.94, 2.27], ["Pb", 1.95, 1.86, 2.36], ["Pb", -1.88, 1.94, -2.43], ["Pb", 2.0, -1.9, -2.39], ["Pb", -1.9, -1.93, -2.46], ["Pb", 1.97, 1.93, -2.41], ["Ti", -3.83, -0.01, -0.38], ["Ti", 0.06, 3.85, -0.3]]}}}, "notes": {"on all the methods": ["Charges from 0 to −2 were calculated, in a supercell of 60 atoms whose images lie 9.7 Å apart. There, at one mean-value k-point, away from Γ, VASP relaxed 43 defect structures with PBEsol, and then, with r²SCAN, the best at each charge that the defect held. A relaxation stops, often at its first step in the second functional, once it is predicted to gain under 4 meV more in the first or 8 meV in the second (16 after its first step), and that gain is counted. One that runs out of steps may have up to 50 meV left. The size correction (after Kumagai and Oba) uses a static permittivity of 17 to 52 by axis. Of the structures in PBEsol, 28 began from random distortions, at charges of 0, −1 and −2, and one of these came to no usable end. Where PBEsol left other forms near the best there, the lowest few were relaxed in r²SCAN too. Last, two in PBEsol began from the best structure of a nearby charge. That stage found no clearly lower state that is counted. Since the first supercell's size can decide between close structures, one more of them, at a charge of 0, was relaxed in r²SCAN in a larger one too. For the charge 0 such a structure lies 0.17 eV (6% of HSE06's gap) below the earlier choice there, and 0.03 eV above it in the first supercell. It takes that one's place in both cells. A structure that was replaced didn't go on to the hybrids, in which it could be the lower.", "No run was made at a positive charge, since the search stops where PBEsol shows no level of the defect's own for more holes, so such a state isn't ruled out.", "This Ba has no valence electron left to give once the defect's charge is −2, so at 0 the further holes are on the host's atoms.", "Only the nearest neighbours are listed, so longer bonds may be left out.", "Every value leaves out spin–orbit coupling, which in r²SCAN narrows the host's gap by 0.02 eV (1%).", "The host was relaxed with its symmetry kept. On a coarser k-mesh that both codes took, VASP's gap with the supercell's PAW files differs from our DFT code's in HSE06 by −0.065 eV (−2.1%), and in DD-RSH-CAM by −0.062 eV (−1.7%). The conduction-band bottom is set by our DFT code's gap, so depths below it from VASP's cells would change by as much against VASP's own.", "DD-RSH-CAM's share of exact exchange comes from the electronic permittivity in r²SCAN, and wasn't made self-consistent. Fitted to the screening in the random-phase approximation on r²SCAN's bands, its inverse range is 1.40 Å⁻¹.", "The search can still miss a lower structure. In 91 settled defects of a random sample, twelve further random starting structures at each charge that they held lowered the least energy at some Fermi level by over 0.1 eV in 11, in r²SCAN's first supercell. The median of those falls was 0.4 eV (17% of the gap), and the largest 1.9 eV. Counting unstable charges too, 27 of 424 states fell by over 0.1 eV. This record's values include no such further random structures.", "To scale any error here, 0.1 eV is 3.3% of this crystal's gap in HSE06. The tests and other runs of ours that the methods' notes cite mostly used earlier builds of the programs."], "on r²SCAN": ["Aligned by the mean electrostatic potential, HSE06's valence-band top lies 0.37 eV below r²SCAN's, and its conduction-band bottom 0.55 eV above r²SCAN's, whose gap is 2.14 eV with the supercell's settings. Unless it is said below, a deep level stays put while those edges move, so its depth changes by that edge's shift.", "With r²SCAN, VASP also relaxed the states that are stable or nearly so in a larger supercell, of 115 atoms whose images lie 12.2 Å apart, and corrected them likewise. That changed their energies by −0.03 eV at 0, +0.11 eV at −1 with the hole trapped and 0.00 eV at −2. One more state was run in that cell, but at a charge of −1, a carrier that was held in the first cell didn't stay localised there by our test, which can be too strict, so its energy is less sure. The results include those changes, while the structures and the relaxation that follows a capture are the first cell's. Any other charge takes the change of the nearest one that was repeated without a trapped carrier, or of that one's earlier structure where the larger cell chose another. Counting from the valence-band top, and with the structures that the larger cell chose, the first cell alone gave (0/−2) at 0.51 eV.", "The level (0/−2) takes more than one electron at once (negative U), and there the charge −1 lies 0.32 eV higher with its hole self-trapped (and its self-interaction taken out).", "At a charge of −2, it has 5 O at 2.37 to 2.45 Å, where Ti had 5 O at 1.74 to 1.98 Å, and lies 0.3 Å off the site, and one O atom has moved 0.9 Å away from the defect's site.", "The following capture's numbers are only for information, and aren't settled, since one of its two states is never stable. At a charge of −1 the defect can capture an electron from the conduction-band bottom, which frees 2.86 eV. The atoms then move, by 4.0 amu^½ Å in mass-weighted distance, and give 0.87 eV to phonons, so the emission peaks at 1.99 eV. Of that relaxation, 0.29 eV is the correction for the cell's size, mostly for the ions' polarisation beyond it. The motion and its forces are only those within the cell. By the forces that set off that motion, the phonons' mean energy is 53 meV, and so the Huang–Rhys factor is 16. That makes the band 0.51 eV wide at half its height in the cold, and 0.58 eV at 300 K. The two states' parabolas cross 1.1 eV up, which is the classical barrier to capture without light. Any error in HSE06's gap passes into these energies. This capture is at the level (−1/−2), 0.20 eV above the valence-band top and 2.86 eV below the conduction-band bottom. That isn't among the levels above, since the state at a charge of −1 misses being stable by 0.32 eV where it comes nearest. In that state the hole traps itself. 27% of its orbital is on one Pb, with 39% in all on three O nearby. The Pb's 5 bonds to O, of 2.41 to 2.62 Å, shorten by between 0.04 and 0.33 Å.", "With the Fermi level at the valence-band top, the formation energy is 5.24 eV at a charge of −1. By these runs that charge is never stable.", "O₂ is taken as no richer than at 1000 K and 1 bar, and all else is at 0 K. With the Fermi level less than 0.33 eV below the conduction-band bottom its energy is below zero, so it would form until it had pushed the Fermi level back.", "The supercell's shape and volume were held, and the strain around this Ba reaches its images, so the formation energies may be too high or too low.", "In such a compound of Pb and Ti, HSE06's gap may be too wide as well as too narrow, and the levels' depths err with it. The edges' error also passes into the formation energies of charged states, and of those with a shallow or localised carrier.", "The chemical potentials rest on energies at 0 K in r²SCAN, by our DFT code, of the elements, the host and any competing phases, each relaxed within its symmetry and searched for lower magnetic states in small cells. Those phases were picked from lists of known and predicted crystals by earlier calculations and learned potentials' estimates, so one may have been missed. Unmeasured cells that seem to be only the host with a little of the guest weren't counted.", "Between the charges 0 and −2 this Ba's Bader charge changes by only 0.04 e, so the carriers that make that difference probably lie mostly on the host's atoms."], "on HSE06": ["Our DFT code then relaxed the perfect cell and four of the defect's structures in HSE06, on the same lattice. The perfect cell's atoms moved by up to 0.04 Å, which gained 0.22 eV, and the defect's structures were given the same moves beforehand. The valence-band top and the gap of 3.12 eV are HSE06's by our DFT code for the crystal's own cell, whose atoms were relaxed likewise, but on a k-mesh and with its symmetry kept. That widened the gap by 0.06 eV.", "At each structure's end our DFT code searched for a lower electronic state, with the net spin free. The atoms were held in that search, so it can miss a state that is lower only once they have moved. For the states that count it found none more than 0.03 eV lower.", "With r²SCAN, VASP also relaxed the states that are stable or nearly so in a larger supercell, of 115 atoms whose images lie 12.2 Å apart, and corrected them likewise. That changed their energies by −0.03 eV at 0, +0.11 eV at −1 and 0.00 eV at −2. One more state was run in that cell, but at a charge of −1, a carrier that was held in the first cell didn't stay localised there by our test, which can be too strict, so its energy is less sure. HSE06 wasn't run in that cell, and its energies at those charges are given the same changes. Any other charge takes the change of the nearest one that was repeated without a trapped carrier, or of that one's earlier structure where the larger cell chose another. Where its own hole is spread and not trapped, that state takes the change of the one without it.", "As the Fermi level rises through the gap, the defect's charge goes from 0 to −2. (0/−2) lies 0.60 eV above the valence-band top and 2.51 eV below the conduction-band bottom. It takes more than one electron at once (negative U), and there the charge −1 lies 0.55 eV higher. No positive state was found to be stable in the gap.", "Counting from the valence-band top, the study from r²SCAN's energies, in HSE06's gap of 3.06 eV on r²SCAN's structure, has (0/−2) at 0.52 eV.", "At a charge of −2, it has 5 O at 2.34 to 2.45 Å, where Ti had 5 O at 1.70 to 1.98 Å, and lies 0.3 Å off the site, and one O atom has moved 0.9 Å away from the defect's site.", "The defect's own relaxation in HSE06 gained 0.12 eV at 0, 0.05 eV at −1 and 0.05 eV at −2.", "In such a compound of Pb and Ti, HSE06's gap may be too wide as well as too narrow, and the levels' depths err with it."], "on DD-RSH-CAM": ["Our DFT code then relaxed the perfect cell and four of the defect's structures in DD-RSH-CAM, on the same lattice. The perfect cell's atoms moved by up to 0.05 Å, which gained 0.43 eV, and the defect's structures were given the same moves beforehand. The valence-band top and the gap of 3.86 eV are DD-RSH-CAM's by our DFT code for the crystal's own cell, whose atoms were relaxed likewise, but on a k-mesh and with its symmetry kept. That widened the gap by 0.10 eV. DD-RSH-CAM's share of exact exchange falls from 100% at short range to 17% at long range, which is the inverse of the crystal's electronic permittivity, and is half way between at 0.3 Å. Where a band edge is made of d levels whose shell isn't full, DD-RSH-CAM's gap can be far too wide: by 1 to 3 eV in the monoxides from MnO to NiO (Liu et al., 2020, J. Phys.: Condens. Matter 32, 015502). In our tests it is 0.7 eV too wide in TiO₂, whose shell is empty, and in LiCoO₂, whose cobalt has no moment, it is 6.5 eV where HSE06 gives 4.2.", "At each structure's end our DFT code searched for a lower electronic state, with the net spin free. The atoms were held in that search, so it can miss a state that is lower only once they have moved. For the states that count it found none more than 0.03 eV lower.", "With r²SCAN, VASP also relaxed the states that are stable or nearly so in a larger supercell, of 115 atoms whose images lie 12.2 Å apart, and corrected them likewise. That changed their energies by −0.03 eV at 0, +0.11 eV at −1 and 0.00 eV at −2. One more state was run in that cell, but at a charge of −1, a carrier that was held in the first cell didn't stay localised there by our test, which can be too strict, so its energy is less sure. DD-RSH-CAM wasn't run in that cell, and its energies at those charges are given the same changes. Any other charge takes the change of the nearest one that was repeated without a trapped carrier, or of that one's earlier structure where the larger cell chose another. Where its own hole is spread and not trapped, that state takes the change of the one without it.", "As the Fermi level rises through the gap, the defect's charge goes from 0 to −2. (0/−2) lies 0.87 eV above the valence-band top and 2.99 eV below the conduction-band bottom. It takes more than one electron at once (negative U), and there the charge −1 lies 0.52 eV higher. No positive state was found to be stable in the gap.", "Counting from the valence-band top, the study from r²SCAN's energies, in HSE06's gap of 3.1 eV, has (0/−2) at 0.52 eV. That puts (0/−2) 2.54 eV below HSE06's conduction-band bottom.", "At a charge of −2, it has 5 O at 2.34 to 2.45 Å, where Ti had 5 O at 1.69 to 1.98 Å, and lies 0.3 Å off the site, and one O atom has moved 1.0 Å away from the defect's site.", "The defect's own relaxation in DD-RSH-CAM gained 0.21 eV at 0, 0.09 eV at −1 and 0.10 eV at −2."]}, "run_times": ["HSE06 single point, with a search for lower states, in our DFT code (60 atoms): 396 s on 8 vCPUs (AMD EPYC).", "HSE06 relaxation, with a search for lower states, in our DFT code, 5 runs (60 atoms): 192 to 1,465 s each on 8 vCPUs (AMD EPYC, Intel Xeon).", "HSE06 band edges of the host in our DFT code (5 atoms): 8 s on 16 vCPUs (AMD EPYC).", "HSE06 relaxation of the host's own cell in our DFT code (5 atoms): 46 s on 8 vCPUs (Intel Xeon).", "HSE06 band edges of the host in our DFT code (5 atoms): 23 s on 8 vCPUs (Intel Xeon).", "DD-RSH-CAM single point, with a search for lower states, in our DFT code (60 atoms): 433 s on 8 vCPUs (AMD EPYC).", "DD-RSH-CAM relaxation, with a search for lower states, in our DFT code, 5 runs (60 atoms): 430 to 3,087 s each on 8 vCPUs (AMD EPYC, Intel Xeon).", "DD-RSH-CAM band edges of the host in our DFT code (5 atoms): 13 s on 16 vCPUs (AMD EPYC).", "DD-RSH-CAM relaxation of the host's own cell in our DFT code (5 atoms): 74 s on 8 vCPUs (Intel Xeon).", "DD-RSH-CAM band edges of the host in our DFT code (5 atoms): 29 s on 8 vCPUs (AMD EPYC).", "HSE06 single point of a reference in our DFT code, 2 runs (1 to 2 atoms): 19 to 37 s each on 8 vCPUs (AMD EPYC).", "r²SCAN single point, with a search for lower states, in our DFT code, 3 runs (60 atoms): 45 to 57 s each on 8 vCPUs (AMD EPYC, Intel Xeon).", "r²SCAN single point of a reference in our DFT code, 2 runs (1 to 2 atoms): 2 to 6 s each on 8 vCPUs (AMD EPYC)."]}